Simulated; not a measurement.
{"formula": "La2Zr2O7", "space_group": "Fd-3m", "property": "relaxed structure and ground state", "method": {"name": "r²SCAN+D4", "program": "dft", "in_general": "The crystal is relaxed with density functional theory in a plane-wave PAW code, using r²SCAN+D4, with spin. That is r²SCAN, a meta-GGA functional, with the D4 correction for dispersion forces. DFT starts from a learned potential's guess (PET-MAD or PET-OMat) where that lies near the starting structure, and from the starting structure too where the guess goes far. A few collinear magnetic orders are tried wherever a moment survives, and the relaxation keeps the starting symmetry unless such an order lowers it. All this is at 0 K, for perfectly ordered crystals, without zero-point energy, spin–orbit coupling or a Hubbard U. D4 adds an attraction between pairs of atoms, whose strength goes by their elements, their numbers of neighbours and their estimated charges, and a term for triples. For many elements the pairs' strength can change abruptly with the number of neighbours, which put steps of up to 40 meV per atom in the energies of their measured crystals as we scaled the cells. Such steps turned up with Be, Na, Mg, K, Ca, Cr, Mn, Fe, Co, Ni, Rb, Sr, Tc, Ru, Pd, In, Sn, Cs, Ba, Eu, Re, Os, Tl and Pb, though seldom with some of them. Smaller ones, of up to about 7 meV per atom, also turned up with some of the other elements, most often Mo and W."}, "structure": {"origin_choice": 2, "cell": {"a": 10.792}, "sites": [["La", "16c", 0, 0, 0], ["Zr", "16d", 0.5, 0.5, 0.5], ["O", "8a", 0.125, 0.125, 0.125], ["O", "48f", 0.4183, 0.125, 0.125]], "relaxed_in": "r²SCAN+D4", "starting_structure": "a measured one from the Crystallography Open Database", "before_relaxation": {"space_group": "Fd-3m", "origin_choice": 2, "cell": {"a": 10.786}, "sites": [["La", "16c", 0, 0, 0], ["Zr", "16d", 0.5, 0.5, 0.5], ["O", "8a", 0.125, 0.125, 0.125], ["O", "48f", 0.42, 0.125, 0.125]]}}, "values": {"volume_Å3_per_atom": 14.28, "density_g_per_cm3": 6.05, "formation_energy_eV_per_atom": -3.854, "band_gap_eV": 4.56, "least_direct_gap_eV": 4.56, "magnetic_order": "none"}, "measured": ["Measured at an unlisted temperature: a = 10.786 Å (Deiseroth and Müller-Buschbaum, Zeitschrift für anorganische und allgemeine Chemie, 1970; COD 2002248). The relaxed volume is 0.2% larger. In the measured cell, the relaxed fractional coordinates put every atom within 0.02 Å of its measured place."], "notes_on_the_results": {"notes": ["Relaxed La₂Zr₂O₇: space group Fd-3m, 22 atoms in the primitive cell, 14.28 Å³ per atom, 6.05 g/cm³", "Neighbours: La has 8 O (2 at 2.34 and 6 at 2.63 Å, the nearest two 180° apart). Zr has 6 O at 2.10 Å [ZrO₆ octahedron, angles 83 to 97°]. O1 has 4 La at 2.34 Å. O2 has 2 Zr at 2.10 Å (130° apart) and 2 La at 2.63 Å. The shortest La–La distance is 3.82 Å, La–Zr 3.82 Å and Zr–Zr 3.82 Å.", "Formation energy: −3.854 eV per atom, from double hcp La (space group P6_3/mmc), ω-Zr (space group P6/mmm; r²SCAN+D4 puts this form 13 meV per atom lower than hcp Zr) and O₂ molecules.", "Magnetism: no moments survive from a start with parallel spins.", "Band gap (r²SCAN+D4): 4.56 eV, direct, at Γ."]}, "run_times": {"this_calculation": ["r²SCAN+D4 single point, 2 runs (22 atoms): 10 s (3×3×3 k-mesh, spin-polarised) and 13 s (5×5×5 k-mesh) on 4 vCPUs (AMD EPYC).", "r²SCAN+D4 relaxation (22 atoms, 3×3×3 k-mesh, 5 steps): 9 s on 4 vCPUs (AMD EPYC).", "r²SCAN+D4 single point with band energies, 2 runs (22 atoms, 3×3×3 k-mesh): 5 s (bands at 5 k-points) and 16 s (bands at 20 k-points) on 4 vCPUs (AMD EPYC).", "Together these used 3.5 vCPU-minutes."]}}